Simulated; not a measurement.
{"material": "amorphous SiO₂/largely crystalline HfO₂ with an oxide layer of 50% Ga and 50% Gd", "family": "dipole layers between amorphous silica and largely crystalline hafnia", "design": {"dopant": "Ga", "codopant": "Gd", "share": 50}, "added_cations_1e14_per_cm2": {"Ga": 3.63, "Gd": 3.63}, "method": "Learned potentials made this structure. NEP89 quenched the two films, and PET-MAD relaxed them, and then, with every mass set to 25 u, melted the middle of the stack at 5000 K, held it at 3200 K for 4.5 ps, cooled it to 1400 K in 9 ps and then to 100 K, and relaxed it. r²SCAN in VASP at 420 eV (PAW, Γ point, dipole correction) then relaxed it for up to 12 steps, towards 0.12 eV/Å. Atoms tagged 0 stayed where the potentials put them, and those tagged 2 moved as one body. A threshold shift is the vacuum step of a blank, which is the same stack with a layer of HfO₂, less this stack's. The learned potential is poor for open 4f shells, so it melted Y in place of Gd, and only the DFT relaxation tells the two apart. There Gd is trivalent, with its 4f electrons held in the core, so their levels are left out of the gap. Our DFT code has no PAW file of Eu, Gd or Yb with 4f in the core, so VASP calculated these cells. The undoped ones are our DFT code's.", "check_against_measurements": "This method missed its check: for six elements, differences between mean shifts were 0.32 V off, where 0.25 was allowed and predicting no change gives 0.44. That supports a large change's direction, and not its size. The other quantities are unchecked. No measured shift was compared for Ga. Measured with Gd alone, in other stacks: about −0.35 V from a cap of unknown dose, though +0.11 V without the gate's silicon overlayer (Caraveo-Frescas et al., Applied Physics Letters, 2012).", "limits": "There is no silicon channel, gate metal or fixed charge, and the layer was put at the interface by hand. The potentials have no explicit long-range electrostatics. PET-MAD's energies favour large dipoles more than r²SCAN's do, so it probably exaggerates differences between layers. The slab's free faces can set its gap. The melt's height is fixed by an assumed volume for each oxide, which the added thickness mostly repeats.", "note": "This is one small glass. Its step scatters from glass to glass by 0.6 to 1.2 V, depending on the layer, so only the mean of many is a prediction. A state's shares are of its weight inside VASP's PAW spheres, and another division would give other shares.", "zero_of_the_shifts": "The blank only adds HfO₂ to HfO₂, which should shift nothing, yet its vacuum step lies 0.26 ± 0.05 V from that of the stack with no layer, for an unknown cause. So the zero of these shifts is unsure by about that much, and those from the blank were mostly more negative than the measured ones. This layer's mean shift is negative from the blank and positive from the stack with no layer, so the calculation doesn't show which way it moves a threshold.", "threshold_shift_of_all_cells_V": {"mean": -0.247, "standard_error": 0.072, "cells": 127, "mean_from_the_stack_with_no_layer": 0.017}, "r2SCAN": {"vacuum_step_hafnia_less_silica_eV": -1.743, "slab_gap_eV": 4.083, "highest_filled_state_shares": {"O": 0.92, "Si": 0.0, "Hf": 0.05, "Gd": 0.03, "Ga": 0.0}, "lowest_empty_state_shares": {"O": 0.16, "Si": 0.0, "Hf": 0.78, "Gd": 0.04, "Ga": 0.01}, "threshold_shift_V": -0.034, "largest_force_left_eV_per_angstrom": 0.113, "dopants": {"Ga": {"effective_coordination_number": 3.71, "oxygen_bond_angstrom": 1.847, "share_of_its_oxygens_on_Si": 0.67, "share_of_its_oxygens_on_Hf": 0.33}, "Gd": {"effective_coordination_number": 5.72, "oxygen_bond_angstrom": 2.325, "share_of_its_oxygens_on_Si": 0.55, "share_of_its_oxygens_on_Hf": 0.6}}, "Si_O_Si_bridges": 37, "oxygens_on_one_Si": 22, "O_O_bonds": 0}, "structure_from_the_learned_potentials": {"cell_angstrom": [10.5, 10.5, 30.0], "elements": "O O Si O Si Si Si O O O O Si O O O O O O O Si O Si O Si O Si Si O O Si O Si O O O O O Si O O Si O Si Si O O Si O O O O Si Si O O O Si O Si O O O O O O O O Si O Si Si O O O O O Hf O O Hf Hf Hf O O Hf O O O O O Hf O O Hf Hf Hf Hf O O O O O Hf O Hf O O O Hf O O O O O O O Hf Hf Hf Hf Hf O Hf Hf O O O O O O Hf O O Hf O O O Hf O O Hf O O O Gd O Gd O O O O O O O Gd Ga O O Ga Ga O O Ga Gd", "tags": "10101110010010010110101010010010010000111011101000000100111001110110001011212111111121122221121212111121122121122222111111212111111121111221111111111111111111111111", "positions_angstrom": [[1.796, 10.201, 13.931], [4.858, 1.587, 7.936], [5.061, 6.95, 9.767], [4.294, 5.002, 7.014], [1.248, 3.401, 14.34], [4.098, 2.401, 13.877], [2.931, 10.429, 15.028], [9.667, 4.363, 6.418], [8.791, 8.791, 8.562], [2.514, 2.695, 13.63], [9.619, 6.216, 8.082], [8.195, 3.984, 7.039], [4.32, 6.233, 11.057], [8.882, 0.385, 5.467], [7.023, 5.058, 6.683], [9.211, 3.687, 11.037], [2.601, 3.229, 6.202], [6.751, 8.81, 15.236], [6.744, 4.586, 10.82], [2.325, 1.642, 6.303], [0.287, 3.855, 13.151], [7.65, 1.052, 6.313], [4.862, 2.493, 18.762], [9.894, 7.629, 8.818], [6.891, 7.904, 12.804], [5.708, 5.776, 7.271], [1.197, 8.036, 6.542], [1.879, 7.243, 11.945], [0.794, 8.129, 8.14], [0.125, 5.529, 6.988], [5.965, 8.152, 10.37], [8.999, 10.402, 8.567], [2.305, 1.253, 7.906], [5.004, 2.595, 12.509], [0.942, 1.291, 5.56], [7.701, 0.554, 7.865], [5.988, 5.991, 8.858], [3.509, 1.893, 8.813], [7.106, 2.075, 10.544], [4.306, 8.491, 12.35], [3.453, 7.07, 12.25], [0.524, 9.231, 5.69], [5.867, 8.762, 11.879], [7.168, 7.516, 14.411], [4.772, 3.637, 14.716], [8.339, 3.732, 8.636], [3.904, 3.794, 18.533], [3.242, 3.494, 8.823], [4.696, 9.592, 7.379], [5.389, 7.23, 6.609], [7.774, 2.646, 6.26], [4.857, 0.524, 6.678], [4.173, 8.086, 7.287], [8.115, 4.382, 13.326], [3.883, 7.493, 8.78], [3.593, 0.827, 5.694], [9.477, 4.483, 12.432], [7.778, 2.544, 15.79], [0.223, 7.363, 11.874], [1.544, 5.079, 7.648], [6.196, 0.616, 5.78], [1.883, 4.381, 15.498], [5.371, 1.064, 16.816], [10.22, 7.568, 10.368], [0.556, 6.672, 5.921], [9.208, 0.318, 10.106], [3.746, 6.076, 13.48], [10.387, 0.167, 6.047], [2.803, 8.039, 6.426], [2.924, 4.26, 7.418], [7.816, 3.592, 10.191], [10.269, 0.291, 7.657], [5.127, 2.718, 21.268], [8.588, 1.168, 21.71], [6.12, 4.467, 22.709], [7.581, 6.63, 16.749], [1.845, 6.213, 23.686], [5.011, 6.235, 21.358], [10.306, 1.8, 17.941], [1.718, 6.132, 19.733], [0.695, 3.574, 17.222], [0.141, 10.323, 17.199], [7.126, 5.702, 20.083], [8.494, 7.869, 21.65], [9.53, 0.964, 23.464], [7.752, 2.76, 19.84], [0.364, 4.47, 19.158], [6.118, 0.966, 22.716], [8.316, 2.714, 23.811], [3.175, 7.965, 23.647], [7.008, 6.219, 22.091], [0.503, 7.738, 20.155], [3.382, 4.651, 19.802], [1.846, 9.71, 23.69], [4.147, 7.976, 21.818], [7.009, 2.715, 22.091], [8.755, 4.629, 19.535], [8.314, 6.209, 23.806], [2.152, 6.427, 17.797], [2.616, 3.086, 17.817], [4.491, 9.623, 18.211], [10.314, 10.172, 19.589], [9.532, 4.465, 23.451], [3.425, 9.021, 15.69], [6.689, 2.36, 17.55], [3.171, 0.962, 23.637], [0.094, 2.706, 22.748], [7.745, 9.933, 20.21], [7.009, 9.716, 22.094], [8.643, 4.476, 21.628], [4.827, 4.687, 17.546], [8.314, 9.71, 23.817], [0.093, 6.212, 22.75], [0.092, 9.71, 22.759], [6.118, 7.966, 22.718], [0.806, 4.46, 24.524], [4.092, 4.421, 21.848], [4.035, 1.04, 21.756], [3.269, 8.165, 17.516], [8.821, 1.036, 19.662], [3.642, 0.907, 17.95], [10.215, 8.585, 12.772], [9.531, 7.965, 23.46], [9.596, 7.1, 16.619], [3.173, 4.466, 23.636], [7.736, 0.765, 17.981], [8.738, 7.043, 14.707], [2.593, 9.639, 21.867], [9.191, 8.931, 17.654], [1.831, 9.6, 18.072], [6.362, 6.209, 18.191], [3.076, 7.902, 19.825], [0.805, 0.965, 24.533], [8.925, 8.262, 19.629], [2.308, 0.79, 16.326], [9.968, 5.076, 16.509], [2.49, 6.127, 21.742], [1.844, 2.712, 23.684], [0.804, 7.959, 24.531], [5.054, 9.722, 21.289], [1.684, 9.477, 20.088], [4.898, 7.138, 17.069], [9.269, 6.482, 18.709], [2.714, 2.733, 21.884], [7.973, 4.77, 15.486], [9.751, 0.048, 15.389], [6.474, 9.46, 17.221], [6.309, 10.365, 11.739], [3.828, 1.296, 10.268], [0.522, 8.407, 15.934], [2.97, 0.706, 19.902], [6.28, 6.084, 14.55], [0.177, 2.593, 15.323], [7.486, 4.325, 17.846], [5.807, 4.816, 12.691], [9.043, 1.633, 14.771], [6.934, 7.992, 18.895], [8.761, 1.288, 13.056], [8.191, 0.781, 11.485], [0.266, 9.314, 14.296], [9.959, 6.003, 12.269], [4.138, 0.859, 14.377], [5.397, 1.441, 11.126], [3.919, 5.474, 15.57]]}, "structure_after_r2SCAN": {"cell_angstrom": [10.5, 10.5, 30.0], "elements": "O O Si O Si Si Si O O O O Si O O O O O O O Si O Si O Si O Si Si O O Si O Si O O O O O Si O O Si O Si Si O O Si O O O O Si Si O O O Si O Si O O O O O O O O Si O Si Si O O O O O Hf O O Hf Hf Hf O O Hf O O O O O Hf O O Hf Hf Hf Hf O O O O O Hf O Hf O O O Hf O O O O O O O Hf Hf Hf Hf Hf O Hf Hf O O O O O O Hf O O Hf O O O Hf O O Hf O O O Gd O Gd O O O O O O O Gd Ga O O Ga Ga O O Ga Gd", "tags": "10101110010010010110101010010010010000111011101000000100111001110110001011212111111121122221121212111121122121122222111111212111111121111221111111111111111111111111", "positions_angstrom": [[1.826, 10.175, 13.985], [4.858, 1.587, 7.936], [5.067, 6.954, 9.766], [4.294, 5.002, 7.014], [1.253, 3.381, 14.378], [4.116, 2.386, 13.919], [2.958, 10.414, 15.082], [9.667, 4.363, 6.418], [8.791, 8.791, 8.562], [2.527, 2.678, 13.677], [9.619, 6.216, 8.082], [8.195, 3.984, 7.039], [4.329, 6.248, 11.064], [8.882, 0.385, 5.467], [7.023, 5.058, 6.683], [9.246, 3.698, 11.036], [2.601, 3.229, 6.202], [6.752, 8.831, 15.243], [6.785, 4.619, 10.82], [2.325, 1.642, 6.303], [0.3, 3.827, 13.179], [7.65, 1.052, 6.313], [4.865, 2.483, 18.813], [9.894, 7.629, 8.818], [6.912, 7.91, 12.81], [5.708, 5.776, 7.271], [1.197, 8.036, 6.542], [1.895, 7.271, 11.934], [0.794, 8.129, 8.14], [0.125, 5.529, 6.988], [5.976, 8.149, 10.378], [8.999, 10.402, 8.567], [2.305, 1.253, 7.906], [5.01, 2.581, 12.54], [0.942, 1.291, 5.56], [7.701, 0.554, 7.865], [5.988, 5.991, 8.858], [3.509, 1.893, 8.813], [7.122, 2.101, 10.566], [4.325, 8.502, 12.357], [3.462, 7.088, 12.253], [0.524, 9.231, 5.69], [5.885, 8.768, 11.884], [7.175, 7.539, 14.422], [4.777, 3.636, 14.756], [8.339, 3.732, 8.636], [3.922, 3.796, 18.568], [3.242, 3.494, 8.823], [4.696, 9.592, 7.379], [5.389, 7.23, 6.609], [7.774, 2.646, 6.26], [4.857, 0.524, 6.678], [4.173, 8.086, 7.287], [8.145, 4.395, 13.324], [3.883, 7.493, 8.78], [3.593, 0.827, 5.694], [9.513, 4.483, 12.438], [7.761, 2.515, 15.834], [0.238, 7.374, 11.874], [1.544, 5.079, 7.648], [6.196, 0.616, 5.78], [1.882, 4.366, 15.539], [5.358, 1.062, 16.865], [10.216, 7.557, 10.372], [0.556, 6.672, 5.921], [9.21, 0.326, 10.106], [3.744, 6.101, 13.49], [10.387, 0.167, 6.047], [2.803, 8.039, 6.426], [2.924, 4.26, 7.418], [7.843, 3.608, 10.195], [10.269, 0.291, 7.657], [5.141, 2.714, 21.307], [8.596, 1.14, 21.746], [6.135, 4.464, 22.725], [7.59, 6.632, 16.794], [1.86, 6.21, 23.702], [5.024, 6.236, 21.392], [10.331, 1.794, 17.975], [1.751, 6.137, 19.77], [0.708, 3.583, 17.265], [0.157, 10.32, 17.237], [7.147, 5.678, 20.128], [8.507, 7.863, 21.678], [9.545, 0.961, 23.48], [7.787, 2.758, 19.928], [0.374, 4.492, 19.176], [6.133, 0.963, 22.732], [8.331, 2.711, 23.826], [3.189, 7.962, 23.663], [7.023, 6.216, 22.107], [0.518, 7.73, 20.17], [3.409, 4.657, 19.842], [1.86, 9.707, 23.705], [4.165, 7.98, 21.848], [7.023, 2.712, 22.107], [8.769, 4.622, 19.574], [8.329, 6.206, 23.822], [2.203, 6.421, 17.842], [2.623, 3.104, 17.857], [4.483, 9.642, 18.288], [10.331, 10.182, 19.626], [9.547, 4.462, 23.467], [3.449, 9.01, 15.766], [6.678, 2.348, 17.573], [3.185, 0.959, 23.653], [0.108, 2.703, 22.763], [7.77, 9.929, 20.24], [7.023, 9.713, 22.11], [8.677, 4.491, 21.657], [4.865, 4.677, 17.587], [8.328, 9.707, 23.832], [0.107, 6.209, 22.766], [0.107, 9.707, 22.775], [6.132, 7.963, 22.734], [0.82, 4.456, 24.539], [4.116, 4.423, 21.88], [4.048, 1.038, 21.785], [3.293, 8.177, 17.594], [8.834, 1.034, 19.7], [3.645, 0.914, 18.005], [10.232, 8.589, 12.787], [9.545, 7.962, 23.475], [9.588, 7.109, 16.658], [3.187, 4.463, 23.651], [7.736, 0.785, 18.04], [8.747, 7.086, 14.756], [2.614, 9.633, 21.898], [9.204, 8.928, 17.696], [1.835, 9.592, 18.124], [6.401, 6.194, 18.245], [3.08, 7.906, 19.874], [0.82, 0.962, 24.549], [8.938, 8.257, 19.661], [2.326, 0.784, 16.374], [9.981, 5.09, 16.551], [2.51, 6.121, 21.774], [1.859, 2.708, 23.7], [0.819, 7.956, 24.547], [5.073, 9.724, 21.326], [1.684, 9.477, 20.132], [4.937, 7.168, 17.192], [9.245, 6.477, 18.746], [2.732, 2.731, 21.916], [7.985, 4.758, 15.509], [9.771, 0.041, 15.43], [6.479, 9.432, 17.27], [6.32, 10.369, 11.743], [3.836, 1.306, 10.272], [0.532, 8.4, 15.985], [2.971, 0.703, 19.952], [6.294, 6.106, 14.575], [0.163, 2.6, 15.369], [7.503, 4.298, 17.905], [5.808, 4.82, 12.694], [9.042, 1.62, 14.809], [6.968, 7.961, 18.972], [8.72, 1.298, 13.091], [8.201, 0.784, 11.495], [0.282, 9.297, 14.331], [10.021, 5.997, 12.296], [4.159, 0.844, 14.423], [5.41, 1.453, 11.125], [3.919, 5.512, 15.611]]}, "run_times": ["melt and quench of 2 cells with the learned potential PET-MAD, 64 runs (164 atoms): 2,057 to 6,006 s each on 4 vCPUs (AMD EPYC, Intel Xeon).", "r²SCAN relaxation in VASP, 128 runs (164 atoms): 803 to 10,857 s each on 16 vCPUs (AMD EPYC, Intel Xeon).", "HSE06 single point in VASP, 4 runs (164 atoms): 1,574 to 2,315 s each on 16 vCPUs (AMD EPYC, Intel Xeon)."]}